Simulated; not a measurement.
{"formula": "Ca2B5O9Br", "space_group": "Pnn2", "property": "band gap", "method": {"name": "HSE06, without phonons or spin–orbit coupling, but for the values that name the coupling", "program": "dft"}, "notes": ["Coordinates of k are in the reciprocal axes of the conventional cell."], "values": {"band_gap_eV": 6.98, "gap_type": "indirect", "valence_top_at": "zone-boundary point k = (0.5, 0.5, 0.5)", "conduction_bottom_at": "Γ", "least_direct_gap_eV": 7.08, "least_direct_gap_at": "Γ", "band_gap_with_spin_orbit_eV": 6.98}, "structure": {"cell": {"a": 11.272, "b": 11.417, "c": 6.269}, "sites": [["Ca", "4c", 0.0364, 0.2476, 0], ["Ca", "4c", 0.2456, 0.4662, 0.332], ["B", "4c", 0.0159, 0.7672, 0.4555], ["B", "4c", 0.1812, 0.7269, 0.6917], ["B", "4c", 0.2067, 0.1916, 0.5182], ["B", "4c", 0.2244, 0.8053, 0.3318], ["B", "4c", 0.2465, 0.5265, 0.7909], ["O", "4c", 0.0516, 0.7396, 0.6562], ["O", "4c", 0.0961, 0.7859, 0.2958], ["O", "4c", 0.0996, 0.2287, 0.3954], ["O", "4c", 0.1951, 0.7523, 0.9146], ["O", "4c", 0.2023, 0.2111, 0.7447], ["O", "4c", 0.2169, 0.6062, 0.6348], ["O", "4c", 0.2197, 0.0613, 0.4897], ["O", "4c", 0.2399, 0.4138, 0.7229], ["O", "4c", 0.2486, 0.8119, 0.5619], ["Br", "2a", 0, 0, 0.9242], ["Br", "2b", 0, 0.5, 0.1584]], "relaxed_in": "r²SCAN", "starting_structure": "a measured one from the Crystallography Open Database"}, "ground_state": {"method": "r²SCAN", "program": "dft", "energy_above_hull_meV_per_atom": 0, "band_gap_eV": 5.9, "magnetic_order": "none"}, "notes_on_the_results": {"notes": ["Spin–orbit coupling doesn't change the gap in r²SCAN on this structure, and so is taken not to change HSE06's."], "on_the_method": {"known_error": "In our tests on 19 crystals other than halides to which it gave over 6 eV, HSE06 missed the measured gap, mostly an edge of absorption, by 0.65 eV on average, and was usually too narrow."}}, "run_times": {"this_property": ["HSE06 single point with band energies (68 atoms, 12 k-points, bands at 6 k-points): 59 s on 32 vCPUs (AMD EPYC).", "r²SCAN+SOC single point with band energies (68 atoms, 12 k-points, with a search for the band edges over many further k-points): 8.8 min on 16 vCPUs (AMD EPYC).", "Together these used 2.9 vCPU-hours.", "Of these, the runs added for a study of the band edges with spin–orbit coupling (methods run: r²SCAN+SOC) used 2.4 vCPU-hours.", "A calculation may also rest on runs that weren't added for it."]}}